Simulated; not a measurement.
{"formula": "LaYGa2", "space_group": "Fm-3m", "property": "orbital make-up of the electronic states", "method": {"name": "r²SCAN, with Löwdin's projections of the states", "program": "our DFT code", "known_error": "In our tests on 61 crystals, our DFT code and VASP agreed within 0.05 eV on a centre and 1 point on a share nine times in ten, but another choice of orbitals often changes a share by 10 to 60% of itself, and typically moves a centre by 0.1 eV, or by 0.3 for an early metal's d and 0.7 for a metal's p."}, "notes": ["Our DFT code projects the states on free atoms' orbitals, made orthogonal by Löwdin's method, and our own script averages over energy, so counts and shares are approximate.", "A shell's centre is the mean energy of the middle 80% of its filled states, over all its element's atoms, and its marks are the means around their 10% and 90% points. Its count includes its share of the bonds, so a formally empty shell has one too.", "Energies are from the Fermi level, and states are counted down to −12 eV, or −17 for La 5d, Y 4d, Ga 4s and Ga 4p. A shell may have gaps between its marks, so its centre is a mean and needn't be a level. Weight in a distant band can pull a mark far out, and the centre too.", "Densities of states are of both spins, and are converged to about 5%, except beside narrow peaks and in dips. Those at the Fermi level are averaged over about 0.1 eV, so beside a steep edge they take in its tail.", "The rest of the states lies in shells that aren't named, such as most elements' outer s, or in no orbital, as between the atoms. Most metals' empty p shells aren't projected on, so their neighbours' counts and shares take in part of that weight.", "The d shells of La and Y are wide enough to take in part of the neighbours' states, so their weight in the filled states and at the Fermi level can be too high.", "The f shell of La is empty in the free atom, so its count is mixed in from other states, and its weight in the filled states and at the Fermi level depends much on the projection."], "caution": "The crystal's structure or ground state is in some doubt; see the notes after the results.", "structure": {"cell": {"a": 7.346}, "sites": [["La", "4a", 0, 0, 0], ["Y", "4b", 0.5, 0.5, 0.5], ["Ga", "8c", 0.25, 0.25, 0.25]], "relaxed_in": "r²SCAN", "starting_structure": "a calculated one from the Alexandria database"}, "values": {"filled_shells": {"La 5d": {"electrons_per_atom": 2.4, "centre_eV": -2.23, "lower_mark_eV": -6.1, "upper_mark_eV": -0.4}, "La 4f": {"electrons_per_atom": 0.2, "centre_eV": -1.08, "lower_mark_eV": -3.4, "upper_mark_eV": -0.2}, "Y 4d": {"electrons_per_atom": 1.9, "centre_eV": -1.95, "lower_mark_eV": -6.0, "upper_mark_eV": -0.3}, "Ga 4s": {"electrons_per_atom": 1.2, "centre_eV": -6.09, "lower_mark_eV": -7.1, "upper_mark_eV": -3.9}, "Ga 4p": {"electrons_per_atom": 2.0, "centre_eV": -1.71, "lower_mark_eV": -4.0, "upper_mark_eV": -0.5}}, "states_at_the_fermi_level_per_eV_per_atom": 0.42, "mean_states_per_eV_per_atom_in_ranges_from_the_fermi_level": {"−1.5 to 0 eV": 0.65, "−0.3 to 0 eV": 0.52, "0 to 0.3 eV": 0.36, "0 to 1.5 eV": 0.95}, "shares_at_the_fermi_level_percent": {"Ga 4p": 29, "Y 4d": 29, "La 5d": 26, "Ga 4s": 6, "La 4f": 5, "the rest": 4}, "states_at_the_fermi_level_per_eV_per_atom_of_its_element": {"La 5d": 0.44, "La 4f": 0.091, "Y 4d": 0.49, "Ga 4s": 0.047, "Ga 4p": 0.25}}, "ground_state": {"method": "r²SCAN", "program": "our DFT code", "energy_above_hull_meV_per_atom": 97, "magnetic_order": "none"}, "notes_on_the_results": {"notes": ["Within 1.5 eV of the Fermi level the density of states, per eV and atom and averaged over about 0.1 eV, is highest (2.15) at +1.05 eV. It stays above half of that from +0.78 to +1.28 eV. Within 1.5 eV of the Fermi level it is lowest (0.30) at +0.40 eV.", "The remaining notes are on the crystal's structure and ground state.", "Another structure of this formula, one from OQMD in space group Amm2, lies 76 meV per atom below the crystal."]}, "run_times": {"this_property": ["Our DFT code, r²SCAN single point with density of states (4 atoms, 9×9×9 k-mesh, 16×16×16 k-mesh for the density of states): 19 s on 4 vCPUs (Intel Xeon)."]}}